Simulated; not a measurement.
{"formula": "Sr3IrC4", "space_group": "C2/m", "property": "Mössbauer parameters", "of": {"nucleus": "193Ir"}, "method": {"name": "r²SCAN", "program": "dft", "known_error": "These runs use's own PAW data, which differ from the ground state's."}, "notes": ["Spin–orbit coupling is left out, which can move the gradients at and beside Ir. In our tests it moved some heavy elements' by next to nothing, and Bi's in Bi₂Se₃ by over half."], "structure": {"cell": {"a": 16.376, "b": 3.908, "c": 4.826, "beta": 102.02}, "sites": [["Sr", "2a", 0, 0, 0], ["Sr", "4i", 0.1694, 0, 0.7047], ["Ir", "2d", 0, 0.5, 0.5], ["C", "4i", 0.3391, 0, 0.7979], ["C", "4i", 0.4018, 0, 0.6731]], "relaxed_in": "r²SCAN", "starting_structure": "a calculated one from the Alexandria database"}, "values": {"sites": {"Ir": {"isomer_shift_mm_per_s": 1.4, "quadrupole_splitting_mm_per_s": -10.91, "Vzz_1e21_V_per_m2": -70.3, "asymmetry": 0.19, "Vzz_axis": "towards a neighbouring C"}}}, "ground_state": {"method": "r²SCAN", "program": "dft", "energy_above_hull_meV_per_atom": 0, "magnetic_order": "none"}, "notes_on_the_results": {"notes": ["The parameters are for atoms at rest. Velocities are for the γ ray of 73 keV. The splitting has the sign of eQVzz, for the ground level's tabulated quadrupole moment Q of +751 mb (Stone, IAEA, INDC(NDS)-0833, 2021).", "By Löwdin's projections in the DFT code, Ir's d orbitals hold 8.02 electrons, and dxy + dx²−y² − (dxz + dyz)/2 − dz² is +0.68, with z along the axis of Vzz. These counts move charge from anions to cations, so they compare only between sites with like neighbours, and to about 0.03 electron. A positive imbalance makes Vzz more positive, but uneven p orbitals, which aren't counted, often outweigh it.", "The isomer shift is against Ir metal, from the density at the nucleus by a straight line that is fitted to the measured shifts of 7 sites. So few sites make the known error itself unsure, and five of them are complex ions, which we calculated in salts of our own choice."]}, "run_times": {"this_property": ["r²SCAN single point with electric field gradients (8 atoms, 2,688 k-points): 2.3 min on 4 vCPUs (Intel Xeon).", "r²SCAN single point with electric field gradients on a coarser k-mesh as a check (8 atoms, 1,200 k-points): 1.9 min on 4 vCPUs (Intel Xeon).", "r²SCAN single point (8 atoms, 675 k-points): 10 s on 16 vCPUs (AMD EPYC).", "Together these used 19 vCPU-minutes."]}}